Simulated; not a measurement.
{"formula": "Sr2MnS2F2", "space_group": "P-4m2", "property": "refractive index and optical absorption", "method": {"name": "r²SCAN by independent particles, moved to HSE06's gap, without excitons, local fields, phonons or spin–orbit coupling", "program": "dft", "known_error": "We have no test on magnets, and in our tests on 54 other crystals with direct gaps over 1.2 eV, it missed the refractive index measured below the gap by 3% on average."}, "notes": ["In a magnet one shift for all transitions is crude, and those within an ion's own shell, which colour many such crystals, are missing.", "The onsets share the error of HSE06's gap. We have no test on such magnets, and in our tests on 44 magnetic insulators of 3d metals HSE06 missed the measured gap by 0.7 eV on average.", "The remaining notes are on the crystal's structure and ground state.", "r²SCAN can choose the wrong magnetic order, or give one to a crystal that really has none."], "caution": "The crystal's structure or ground state is in some doubt; see the notes after the results.", "values": {"refractive_index_at_long_wavelengths": 2.0, "electronic_permittivity": 4.0, "refractive_index_at_589_nm": 2.07, "refractive_index_at_589_nm_by_polarisation": {"across c": 2.1, "along c": 2.0}, "birefringence_at_long_wavelengths": 0.078, "birefringence_at_589_nm": 0.104, "abbe_number": 19, "onset_of_direct_absorption_at_1_per_μm_eV": 4.0, "onset_above_band_gap_eV": 0.16, "onset_of_direct_absorption_at_10_per_μm_eV": 4.1, "direct_absorption_at_589_nm_per_μm": 0, "efficiency_of_an_ideal_solar_cell_0.5_μm_thick_by_direct_absorption_percent": 0.0}, "structure": {"cell": {"a": 3.922, "c": 8.894}, "sites": [["Sr", "2g", 0, 0.5, 0.3348], ["Mn", "1a", 0, 0, 0], ["S", "2g", 0, 0.5, 0.8374], ["F", "1c", 0.5, 0.5, 0.5], ["F", "1d", 0, 0, 0.5]], "relaxed_in": "r²SCAN", "starting_structure": "a calculated one from the Open Quantum Materials Database"}, "ground_state": {"method": "r²SCAN", "program": "dft", "energy_above_hull_meV_per_atom": 22, "magnetic_order": "antiferromagnetic"}, "notes_on_the_results": {"notes": ["Every transition is moved up by 1.06 eV, which makes the least direct gap 3.98 eV, as in HSE06. The band gap in HSE06 is 3.83 eV, and without phonons nothing is absorbed between the two.", "The transition across r²SCAN's least direct gap is weak: its Kane energy 2|p|²/m is 0.74 eV, as a mean over polarisations (1.1 across c and 0.00 along c). That is summed over the 2 transitions within about 0.03 eV of the lowest. The first transition at that point whose mean Kane energy is 1 eV or more lies 0.87 eV higher.", "Some polarisation reaches 1 per μm at 3.99 eV, and at 4.27 eV all of them do, a spread of 0.28 eV. By axis, it is first reached at 3.99 eV across c and 4.27 eV along c.", "Up to 11 eV, the mean ε₂, smoothed by 0.1 eV, has peaks of 2.9 at 4.3 eV, 4.1 at 4.7 eV, 3.8 at 6.8 eV and 5.5 at 7.8 eV.", "The remaining notes are on the crystal's structure and ground state.", "Without a U, the gap in r²SCAN of a compound with moments on an open d shell can be several times too narrow."]}, "run_times": {"this_property": ["HSE06 single point with band energies (14 atoms, 32 k-points, bands at 3 k-points, spin-polarised): 45 s on 16 vCPUs (AMD EPYC).", "r²SCAN single point with independent-particle optics (14 atoms, 147 k-points, 145 bands, k·p interpolation between the k-points, spin-polarised): 2.4 min on 4 vCPUs (AMD EPYC).", "r²SCAN single point with independent-particle optics (14 atoms, 147 k-points, 1 k-point for the optics, 56 empty bands, spin-polarised): 88 s on 4 vCPUs (AMD EPYC).", "Together these used 28 vCPU-minutes."]}}